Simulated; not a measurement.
{"formula": "Sc5CdZn4", "space_group": "P4/mmm", "property": "plasma frequency and Fermi velocity", "method": {"name": "r²SCAN", "program": "The DFT code and BoltzTraP2 26.3.1", "known_error": "In our tests on 28 metals, its plasma frequencies missed the measured ones by 13% in the median and were mostly too high, most of all in the magnets Fe and FeSn, at 1.7 and 2.6 times the measured."}, "notes": ["BoltzTraP2 interpolated the bands from 304 irreducible k-points. The sums over the Fermi surface are at 300 K, without spin–orbit coupling. The plasma frequency is Drude's, unscreened. All electrons are taken to have one mean free path λ, which isn't calculated. Correlations that make electrons heavier are left out."], "structure": {"cell": {"a": 3.348, "c": 17.059}, "sites": [["Sc", "1a", 0, 0, 0], ["Sc", "2g", 0, 0, 0.1944], ["Sc", "2g", 0, 0, 0.3871], ["Cd", "1d", 0.5, 0.5, 0.5], ["Zn", "2h", 0.5, 0.5, 0.0976], ["Zn", "2h", 0.5, 0.5, 0.2905]], "relaxed_in": "r²SCAN", "starting_structure": "a calculated one from the Alexandria database"}, "values": {"plasma_frequency_eV": 3.87, "rms_fermi_velocity_1e5_m_per_s": 3.78, "resistivity_times_mean_free_path_1e-16_ohm_m2": 13.4, "lowest_plasma_frequency_eV": 3.39, "highest_plasma_frequency_eV": 4.08, "resistivity_times_mean_free_path_along_best_axis_1e-16_ohm_m2": 12.1, "resistivity_times_mean_free_path_along_worst_axis_1e-16_ohm_m2": 17.1}, "ground_state": {"method": "r²SCAN", "program": "dft", "energy_above_hull_meV_per_atom": 1, "magnetic_order": "none"}, "notes_on_the_results": {"notes": ["The plasma frequency is 4.08 eV in the ab plane and 3.39 along c, with a root mean square of 3.87. On their own k-mesh, these sums have 0.77 states per eV and atom at the Fermi level.", "The resistivity times λ is 12.1 × 10⁻¹⁶ Ω m² in the ab plane and 17.1 along c, with a harmonic mean of 13.4."]}, "run_times": {"this_property": ["r²SCAN single point with band energies (10 atoms, 288 k-points, bands at 56 k-points): 10 s on 4 vCPUs (AMD EPYC).", "r²SCAN single point with band energies, 4 runs (10 atoms, 288 k-points): from 6 s (bands at 128 k-points) to 38 s (bands at 320 k-points) on 16 vCPUs, summing to 76 s.", "BoltzTraP2, band interpolation and Boltzmann transport, 3 runs (10 atoms, 9 bands): from 5 s (56 irreducible k-points) to 6 s (304 irreducible k-points) on 4 vCPUs (AMD EPYC), summing to 16 s.", "Together these used 22 vCPU-minutes."]}}